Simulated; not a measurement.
{"material": "amorphous Hf₇₃Nb₁₇La₁₀ oxide", "nominal_atomic_percent": {"Hf": 24.05, "La": 3.29, "Nb": 5.6, "O": 67.05}, "how_its_cells_were_made": "The learned potential PET-MAD-S 1.6 cooled 6 melts of about 100 atoms (starting temperature 4200 to 4500 K) at 93 to 290 K/ps, with its pressure corrected to DFT's, to 45% of their starting temperature, and then to 300 K in a few ps. VASP, in r²SCAN+rVV10 without spin, then relaxed each glass's atoms and volume at 0 K. Springs kept the hot anions from pairing. So fast a quench leaves more disorder than a real glass has, and the composition may really crystallise or unmix.", "cells": 6, "density": {"method": "The volume that VASP's r²SCAN+rVV10 gave after the learned potential's quench.", "known_error": "It was 4% from the measured density (root mean square) in 45 oxide glasses and dense films.", "g_per_cm3": 8.2}, "thermal_conductivity": {"method": "Calculated by the harmonic theory of Allen and Feldman, in r²SCAN+rVV10 without spin, by our plane-wave PAW DFT code. That relaxed each cell's atoms again at its volume, to 0.003 eV/Å, and found its force constants by perturbation theory, at 500 eV and Γ. They were interpolated to 4×4×4 wavevectors, with the long-ranged forces of the Born charges. A mode's diffusivity sums its couplings to the others by the heat flux, and we gave that sum's delta function a Gaussian's standard deviation of 1.1 meV, which is four spacings of the lower half of the modes. The modes have Bose–Einstein statistics, and the structure is frozen at every temperature. Anharmonicity, the long free paths of sound waves, any electrons' heat and a film's interfaces are left out.", "known_error": "It usually reads low, and it failed its check on films. For about 55 bulk oxide glasses at room temperature, it gave a median 0.8 of the measured value, and 0.65 to 1.1 for eight in ten. About a quarter of those were measured as diffusivities, which we multiplied by our own heat capacities. For 19 oxide and nitride films the median was 0.8 too, but that range was 0.5 to 1.6, and it predicted the changes between one laboratory's films no better than assuming none. In–Zn and In–Ga–Zn oxides read 0.45 to 0.75, and no oxide of Hf or Zr could be checked. Other temperatures are nearly unchecked, and the cold values can be much lower still, as Si₃N₄'s was at 100 K.", "numerical_tests": "In tests on three to fourteen oxide cells each, other k-points, a higher cutoff or HSE06 moved the value at 300 K by under 2%. Twice the atoms moved Al₂O₃'s by 2%, and SiO₂'s by −1 ± 8%. VASP's force constants, with our own sum, agreed within 3% in two cells.", "cautions": ["Some of these results are doubtful; see the notes after them."], "at_300_k_w_per_m_k": 0.808, "its_standard_error_over_the_cells": 0.01, "by_cell_at_300_k_w_per_m_k": {"1": 0.84, "2": 0.794, "3": 0.753, "4": 0.797, "5": 0.829, "6": 0.834}, "thermal_diffusivity_at_300_k_mm2_per_s": 0.329, "by_temperature_w_per_m_k": {"100 K": 0.406, "150 K": 0.555, "200 K": 0.667, "250 K": 0.749, "300 K": 0.808, "400 K": 0.881, "500 K": 0.923, "600 K": 0.947}, "notes_on_the_results": {"cautions": ["In cells 4, 5 and 6, some interpolated modes away from Γ are imaginary, and are left out."]}}, "minimum_thermal_conductivity": {"method": "Cahill and Pohl's formula, for comparison, with the speeds of sound from Voigt's averages of VASP's r²SCAN+rVV10 elastic constants. For those a learned potential proposed how the ions follow a strain.", "known_error": "For about 75 oxides and nitrides, the value at 300 K was a median 1.0 times the measured one, and 0.7 to 1.6 for eight in ten. Such cells' Young's moduli average about a fifth under the measured ones, so the speeds are probably a tenth low.", "longitudinal_and_transverse_speeds_km_per_s": [4.51, 2.3], "at_300_k_w_per_m_k": 0.84, "at_high_temperature_w_per_m_k": 0.92}, "thermodynamics": {"method": "Our harmonic sums over the same r²SCAN+rVV10 modes of our DFT code, at constant volume.", "known_error": "They weren't checked against measurements. They leave out anharmonicity, expansion, the glass transition and the configurational entropy.", "heat_capacity_j_per_g_k": {"100 K": 0.129, "150 K": 0.19, "200 K": 0.238, "250 K": 0.273, "300 K": 0.299, "400 K": 0.333, "500 K": 0.352, "600 K": 0.363}, "vibrational_entropy_at_300_k_j_per_k_and_mole_of_atoms": 20.7, "zero_point_energy_mev_per_atom": 66.9}, "vibrations": {"method": "Our sums over the same harmonic r²SCAN+rVV10 modes and Allen–Feldman diffusivities of our DFT code, with the cells pooled. A participation ratio is 1 where all atoms share a mode's energy equally.", "known_error": "They weren't checked against measurements. In four cells of various glasses, VASP's wavenumbers agreed within about 5 cm⁻¹ (root mean square). So small a cell describes the lowest band poorly, and overstates a localised mode's participation ratio.", "columns": ["per cent of the modes", "their mean diffusivity in mm²/s", "per cent of the conductivity at 300 K", "their mean participation ratio at Γ", "per cent of the infrared intensity at Γ, by the Born charges of every cell"], "by_wavenumber_per_cm": {"0 to 50": [2.2, 0.776, 6.8, 0.17, 0.2], "50 to 100": [8.5, 0.465, 15.6, 0.24, 0.8], "100 to 150": [10.1, 0.375, 14.7, 0.27, 2.1], "150 to 200": [9.2, 0.325, 11.3, 0.34, 3.9], "200 to 250": [8.4, 0.256, 7.8, 0.36, 6.1], "250 to 300": [7.0, 0.257, 6.2, 0.35, 9.6], "300 to 350": [7.0, 0.293, 6.7, 0.36, 14.9], "350 to 400": [6.8, 0.307, 6.4, 0.34, 11.6], "400 to 450": [6.8, 0.307, 6.0, 0.34, 10.9], "450 to 500": [6.6, 0.287, 5.0, 0.31, 9.8], "500 to 550": [6.0, 0.267, 3.9, 0.28, 8.3], "550 to 600": [5.5, 0.269, 3.3, 0.26, 6.3], "600 to 650": [4.1, 0.275, 2.3, 0.26, 5.5], "650 to 700": [2.9, 0.312, 1.6, 0.26, 3.2], "700 to 750": [3.3, 0.275, 1.4, 0.24, 2.9], "750 to 800": [2.3, 0.198, 0.7, 0.18, 1.6], "800 to 850": [2.0, 0.13, 0.3, 0.11, 1.3], "850 to 900": [0.9, 0.076, 0.1, 0.06, 0.9], "900 to 950": [0.3, 0.043, 0.0, 0.03, 0.4], "950 to 1000": [0.1, 0.07, 0.0, 0.02, 0.1]}}, "dielectric_response": {"method": "Perturbation theory in r²SCAN+rVV10 by our DFT code, on a shifted 2×2×2 mesh, with the ions' part from the harmonic modes at Γ. One soft mode can dominate that part in a cell, so these are medians over every cell.", "known_error": "These weren't themselves checked against measurements. In 356 oxide cells both constants were a median 2% above those of a method in VASP, whose static constant erred by about 25% against measured oxides. That one was 1.6 to 1.8 times too high for five of nine films with much La or Zr, and only 0.4 to 0.6 of the four highest measured constants, those of Nb₂O₅, SrTa₂O₆, LaLuO₃ and a bismuth borate.", "electronic_dielectric_constant": 4.53, "static_dielectric_constant": 21.6, "mean_born_charges_e": {"Hf": 5.05, "La": 4.42, "Nb": 5.77, "O": -2.51}}, "notes_on_the_results": {"remarks": ["1 of the 6 melts showed Bragg peaks at first, and ended amorphous only when cooled again, faster."]}, "run_times": ["r²SCAN+rVV10 relaxation, perturbation theory with a field and Allen–Feldman sums in our DFT code, 6 runs (97 to 103 atoms): 747 to 908 s each on 16 vCPUs (AMD EPYC)."]}